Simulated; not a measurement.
{"formula": "Fe2Pd5Zn", "space_group": "Pbam", "property": "relaxed structure and formation energy", "method": {"name": "r²SCAN", "program": "dft", "known_error": "On magnetic metals in our tests, it missed measured formation enthalpies by 0.08 eV per atom and volumes by 2% on average. Its competing phases and elements may have used any of our builds. Put on one zero, their energies agreed within 0.13 meV per atom in nine of ten, but about one magnetic run in fifty ended in another state."}, "notes": ["A learned potential took the relaxation's first steps, and DFT finished it. No distortion of lower symmetry was looked for, except any that an order of spins or orbitals brings, so the crystal may be unstable against one.", "The hull is built from a list of measured and predicted phases of these elements, in the same method. Most of those were relaxed by a learned potential and then loosely by DFT, which in a few left the potential's cell as it was.", "In our tests the cohesive energies of 22 transition metals missed by 0.4 eV per atom on average, and a compound carries its elements' errors in proportion.", "The states at the Fermi level are averaged over about 0.1 eV.", "A label such as Pd1 counts that element's sites, in the structure's order.", "The formation energy is relative to ferromagnetic bcc Fe, fcc Pd (ferromagnetic in r²SCAN, unlike the real metal; the moments lower that metal by about 10 meV per Pd atom) and hcp Zn.", "Our list of phases has no other structure of this formula, so none was compared.", "r²SCAN puts the magnetic metals Cr, Fe and Co too low in energy beside many of their compounds, so one that has been made can seem unstable, most of all where that element is among its competing phases. In our tests, the formation energies of CoSb, Co₂P, Zr₂Co, HfCo₂, FeGe, FeSi and Cr₃Si lay about 0.1 to 0.2 eV per atom above measured ones, but those of Pt's alloys with Cr or Fe (CrPt₃, FePt, FePt₃ and Fe₃Pt) lay about as far below.", "r²SCAN can give a metal moments that are too large, or that the real one lacks, and can choose the wrong order."], "values": {"formation_energy_eV_per_atom": -0.269, "energy_above_hull_meV_per_atom": 3, "cohesive_energy_eV_per_atom": 4.18, "band_gap_eV": 0.0, "states_at_fermi_level_per_eV_per_atom": 0.39, "unenhanced_sommerfeld_coefficient_mJ_per_K2_per_mol_of_atoms": 0.92, "density_g_per_cm3": 10.39, "volume_Å3_per_atom": 14.17, "magnetic_order": "antiferromagnetic", "kind_of_order_is_decided_in_this_method": true, "net_moment_μB_per_formula_unit": 0.0, "dimensions_of_bonding": 3, "is_polar": false, "nearest_neighbours_Å": {"Pd–Zn": 2.56, "Fe–Pd": 2.63}, "neighbours": {"Fe": "10 Pd at 2.63 to 2.77 Å and 2 Zn at 2.97 Å [cuboctahedron]", "Pd1": "4 Fe at 2.67 Å, 2 Zn at 2.68 Å and 6 Pd (2 at 2.75 and 4 at 2.84 Å) [cuboctahedron]", "Pd2": "2 Zn at 2.56 Å, 4 Fe at 2.65 to 2.72 Å and 6 Pd (4 at 2.82 and 2 at 2.84 Å)", "Pd3": "1 Zn at 2.57 Å, 4 Fe (2 at 2.63 and 2 at 2.77 Å) and 7 Pd (2 at 2.68, 1 at 2.75 and 4 at 2.82 Å) [cuboctahedron]", "Zn": "8 Pd (4 at 2.56, 2 at 2.57 and 2 at 2.68 Å) and 4 Fe at 2.97 Å [distorted cuboctahedron]"}, "shortest_distances_of_other_pairs_Å": {"Fe–Fe": 3.52}, "lowest_mixture_of_other_formulas": [{"formula": "FePd2", "space_group": "I4/mmm", "share_of_atoms": 0.6, "formation_energy_eV_per_atom": -0.161, "structure_is_from": "Alexandria"}, {"formula": "Pd5Zn3", "space_group": "Pbam", "share_of_atoms": 0.333, "formation_energy_eV_per_atom": -0.512, "structure_is_by_analogy": true}, {"formula": "Fe3Pd", "space_group": "P4/nmm", "share_of_atoms": 0.067, "formation_energy_eV_per_atom": -0.07, "structure_is_from": "our own calculations"}], "energy_above_that_mixture_meV_per_atom": 3}, "structure": {"cell": {"a": 5.356, "b": 10.551, "c": 4.011}, "sites": [["Fe", "4g", 0.1915, 0.1355, 0], ["Pd", "2b", 0, 0, 0.5], ["Pd", "4g", 0.198, 0.3877, 0], ["Pd", "4h", 0.0699, 0.7414, 0.5], ["Zn", "2d", 0, 0.5, 0.5]], "relaxed_in": "r²SCAN", "before_relaxation": {"source": "a calculated one from the Alexandria database", "space_group": "Pbam", "cell": {"a": 5.411, "b": 10.65, "c": 4.037}, "sites": [["Fe", "4g", 0.1941, 0.135, 0], ["Pd", "2b", 0, 0, 0.5], ["Pd", "4g", 0.1999, 0.3867, 0], ["Pd", "4h", 0.0665, 0.7425, 0.5], ["Zn", "2d", 0, 0.5, 0.5]]}}, "run_times": {"relaxation_and_ground_state": ["The learned potential PET-OMat, first guess at the structure, which DFT may not use (16 atoms): 7 s on 4 vCPUs (AMD EPYC).", "r²SCAN single point, 2 runs (16 atoms): 25 s (192 k-points, light settings) and 33 s (48 k-points, spin-polarised) on 4 vCPUs (Intel Xeon).", "r²SCAN single point, 17 runs (spin-polarised): from 10 s (16 atoms, 192 k-points, light settings) to 80 s (32 atoms, 200 k-points) on 16 vCPUs, summing to 12 min.", "r²SCAN relaxation, 3 runs (spin-polarised): from 48 s (16 atoms, 180 k-points, 5 steps) to 88 s (16 atoms, 378 k-points, 4 steps) on 16 vCPUs (Intel Xeon), summing to 3.4 min.", "r²SCAN single point with band energies (32 atoms, 200 k-points, bands at 108 k-points, spin-polarised): 2.0 min on 16 vCPUs (Intel Xeon).", "Together these used 4.7 vCPU-hours."]}}